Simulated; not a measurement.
{"formula": "Ti2Pt2SnSi", "space_group": "Pm", "property": "spin–orbit splittings at the band edges", "method": {"name": "r²SCAN with spin–orbit coupling", "program": "dft", "known_error": "In our tests on 11 semiconductors with no atom heavier than tellurium, r²SCAN's split-off energies were typically 5% under the measured ones (in Carrier and Wei, arXiv:cond-mat/0403409), while its gaps are usually too narrow, and its spin splittings have had only one test against measurement (Sakano et al., arXiv:1205.3005)."}, "notes": ["The bands, and so the gap, were made self-consistent with spin–orbit coupling, with no atom moved.", "Coordinates of k are in the reciprocal axes of the conventional cell.", "The remaining notes are on the crystal's structure and ground state.", "In an intermetallic compound, boride, carbide or silicide of a transition metal, the gap in r²SCAN can be too wide as well as too narrow.", "With spin–orbit coupling a gap in r²SCAN is usually too narrow, so it needn't be nearer the real one than the gap without."], "caution": "The crystal's structure or ground state is in some doubt; see the notes after the results.", "structure": {"cell": {"a": 10.441, "b": 4.257, "c": 10.469, "beta": 109.44}, "sites": [["Ti", "1a", 0, 0, 0], ["Ti", "1a", 0.2426, 0, 0.7536], ["Ti", "1a", 0.4903, 0, 0.4848], ["Ti", "1a", 0.751, 0, 0.2467], ["Ti", "1b", 0.1201, 0.5, 0.3632], ["Ti", "1b", 0.3687, 0.5, 0.1199], ["Ti", "1b", 0.627, 0.5, 0.8765], ["Ti", "1b", 0.8658, 0.5, 0.6202], ["Pt", "1a", 0.239, 0, 0.9987], ["Pt", "1a", 0.4962, 0, 0.7466], ["Pt", "1a", 0.7326, 0, 0.4838], ["Pt", "1a", 0.9999, 0, 0.2391], ["Pt", "1b", 0.1178, 0.5, 0.6361], ["Pt", "1b", 0.3673, 0.5, 0.357], ["Pt", "1b", 0.635, 0.5, 0.1321], ["Pt", "1b", 0.882, 0.5, 0.8826], ["Sn", "1a", 0.4977, 0, -0.0001], ["Sn", "1a", 0.7478, 0, 0.7452], ["Sn", "1a", 0.9951, 0, 0.4955], ["Sn", "1b", 0.3669, 0.5, 0.6165], ["Si", "1a", 0.2455, 0, 0.243], ["Si", "1b", 0.1203, 0.5, 0.8757], ["Si", "1b", 0.619, 0.5, 0.3671], ["Si", "1b", 0.875, 0.5, 0.1223]], "relaxed_in": "r²SCAN", "starting_structure": "a calculated one from the Open Quantum Materials Database"}, "values": {"r²SCAN_gap_without_the_coupling_eV": 1.0, "r²SCAN_gap_with_the_coupling_eV": 0.88, "valence_top_at": "Γ", "conduction_bottom_at": "zone-boundary point k = (0, 0.5, 0)", "valence_spin_splitting_meV": 0, "valence_spin_splitting_coefficient_α_eV_Å": "under 0.05", "conduction_spin_splitting_meV": 0, "conduction_spin_splitting_coefficient_α_eV_Å": 0.05}, "ground_state": {"method": "r²SCAN", "program": "dft", "energy_above_hull_meV_per_atom": 27, "magnetic_order": "none"}, "notes_on_the_results": {"notes": ["Without the coupling, the valence edge at Γ has three levels within 39 meV. With it, the second pair of levels there lies 22 meV lower than the first, and the third 455 meV lower. The closest fit to one threefold level has a split-off energy of 443 meV. That doesn't count as a value, since without the coupling another level lies 368 meV lower, and the coupling here may be strong enough to mingle the two.", "Without the coupling, the conduction edge isn't a threefold level that lies clear of the other bands, so it gets no split-off energy.", "Spins at the valence edge: the band's two branches lie within 1 meV of each other. Near Γ they have no splitting that is linear in k, or one with a coefficient under 0.05 eV Å. The fit gives about 0.019, which is too small to be resolved here.", "Spins at the conduction edge: the band's two branches lie within 1 meV of each other. Near the zone-boundary point k = (0, 0.5, 0) they part by 2αk, with a linear coefficient α of 0.05 eV Å roughly along [0 0 1], under 0.05 along [0 1 0], and next to nothing at right angles to both. The spins turn the opposite way to k as k goes round the point, in Dresselhaus's pattern. Their component along any one axis makes up at most 55% of their squared length, with each direction of k weighted by its splitting squared. Rashba's pattern makes up 3% of the spins' squared length, with the same weights.", "The remaining notes are on the crystal's structure and ground state.", "The ground state's band edges weren't searched for again with spin–orbit coupling, so its gap with that may be too wide."]}, "run_times": {"this_property": ["r²SCAN+SOC single point with band energies (24 atoms, 24 k-points, with a search for the band edges over many further k-points): 4.6 min on 16 vCPUs (Intel Xeon)."]}}